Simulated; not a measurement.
{"formula": "VAlAsO", "space_group": "P4/nmm", "property": "relaxed structure and formation energy", "method": {"name": "r²SCAN", "program": "dft", "known_error": "On magnetic metals in our tests, it missed measured formation enthalpies by 0.08 eV per atom and volumes by 2% on average. Its competing phases and elements may have used one too. Put on one zero, their energies agreed within 0.13 meV per atom in nine of ten, but about one magnetic run in fifty ended in another state."}, "notes": ["The hull is built from a list of measured and predicted phases of these elements, in the same method. Most of those were relaxed by a learned potential and then loosely by DFT, which in a few left the potential's cell as it was.", "In our tests the cohesive energies of 22 transition metals missed by 0.4 eV per atom on average, and a compound carries its elements' errors in proportion.", "The states at the Fermi level are averaged over about 0.1 eV.", "The formation energy is relative to bcc V, fcc Al, black As (not its usual form) and O₂ molecules.", "Our list of phases has no other structure of this formula, so none was compared.", "r²SCAN can give a metal moments that are too large, or that the real one lacks, and can choose the wrong order."], "structure": {"origin_choice": 2, "cell": {"a": 3.565, "c": 8.549}, "sites": [["V", "2a", 0.75, 0.25, 0], ["Al", "2c", 0.25, 0.25, 0.4089], ["As", "2c", 0.25, 0.25, 0.7952], ["O", "2b", 0.75, 0.25, 0.5]], "relaxed_in": "r²SCAN", "before_relaxation": {"source": "a calculated one from the Open Quantum Materials Database", "space_group": "P4/nmm", "origin_choice": 2, "cell": {"a": 3.668, "c": 8.269}, "sites": [["V", "2a", 0.75, 0.25, 0], ["Al", "2c", 0.25, 0.25, 0.4078], ["As", "2c", 0.25, 0.25, 0.7935], ["O", "2b", 0.75, 0.25, 0.5]]}}, "values": {"formation_energy_eV_per_atom": -1.161, "energy_above_hull_meV_per_atom": 578, "cohesive_energy_eV_per_atom": 4.65, "band_gap_eV": 0.0, "states_at_fermi_level_per_eV_per_atom": 0.38, "unenhanced_sommerfeld_coefficient_mJ_per_K2_per_mol_of_atoms": 0.9, "density_g_per_cm3": 5.16, "volume_Å3_per_atom": 13.58, "magnetic_order": "antiferromagnetic", "kind_of_order_is_decided_in_this_method": true, "net_moment_μB_per_formula_unit": 0.0, "dimensions_of_bonding": 3, "is_polar": false, "nearest_neighbours_Å": {"Al–O": 1.95, "V–As": 2.5}, "neighbours": {"V": "4 As at 2.50 Å and 4 V at 2.52 Å [VAs₄ tetrahedron, angles 91 to 119°]", "Al": "4 O at 1.95 Å, 4 Al at 2.96 Å and 4 As at 3.07 Å [1 more As at 3.30 Å]", "As": "4 V at 2.50 Å and 4 Al at 3.07 Å", "O": "4 Al at 1.95 Å"}, "shortest_distances_of_other_pairs_Å": {"V–Al": 3.92}, "lowest_mixture_of_other_formulas": [{"formula": "V4As3", "space_group": "C2/m", "share_of_atoms": 0.428, "formation_energy_eV_per_atom": -0.629, "structure_is_from": "the Materials Project"}, {"formula": "Al2O3", "space_group": "R-3c", "share_of_atoms": 0.417, "formation_energy_eV_per_atom": -3.308, "structure_is_from": "the Materials Project"}, {"formula": "AlAs", "space_group": "F-43m", "share_of_atoms": 0.133, "formation_energy_eV_per_atom": -0.626, "structure_is_from": "the Materials Project"}, {"formula": "VAl3", "space_group": "I4/mmm", "share_of_atoms": 0.022, "formation_energy_eV_per_atom": -0.336, "structure_is_from": "the Materials Project"}], "energy_above_that_mixture_meV_per_atom": 578}, "notes_on_the_results": {"notes": ["DFT reaches this structure both by itself and after a learned potential has taken the relaxation's first steps. No distortion of lower symmetry was looked for, except any that an order of spins or orbitals brings, so the crystal may be unstable against one.", "Through its 4 As, V shares edges with 4 V and 4 Al, and corners with 4 V (V–As–V 91°) and 8 Al. Through its 4 As and 4 O, Al shares faces with 4 Al, edges with 4 V and 4 Al, and corners with 8 V and 4 Al.", "The strongest bonds, judged by their lengths, form layers, but the longer bonds between those, of which the shortest is Al–As at 3.07 Å, add up to enough for the network to count as three-dimensional."]}, "run_times": {"relaxation_and_ground_state": ["The learned potential PET-OMat, first guess at the structure, which DFT may not use (8 atoms): 8 s on 4 vCPUs (AMD EPYC).", "r²SCAN single point, 16 runs (8 atoms): from 5 s (384 k-points, light settings) to 16 s (384 k-points, spin-polarised, light settings) on 4 vCPUs (AMD EPYC), summing to 2.4 min.", "r²SCAN single point, 14 runs (spin-polarised, light settings): from 6 s to 16 s (both of those: 16 atoms, 256 k-points) on 16 vCPUs (AMD EPYC), summing to 2.4 min.", "r²SCAN relaxation, 3 runs (8 atoms): from 14 s (128 k-points, spin-polarised, 5 steps) to 17 s (384 k-points, 9 steps) on 4 vCPUs (AMD EPYC), summing to 47 s.", "r²SCAN relaxation, 16 runs (8 atoms): from 9 s (384 k-points, spin-polarised, 6 steps) to 20 s (784 k-points, spin-polarised, 6 steps) on 16 vCPUs (AMD EPYC), summing to 3.9 min.", "r²SCAN single point with band energies (8 atoms, 784 k-points, bands at 205 k-points, spin-polarised): 18 s on 16 vCPUs (AMD EPYC).", "Together these used 2.0 vCPU-hours."]}}